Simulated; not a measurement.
{"formula": "TiSe2", "space_group": "P-3m1", "property": "the elastic constants, and the bulk, shear and Young's moduli", "method": {"name": "small strains, starting from the crystal as relaxed in r²SCAN", "program": "our DFT code", "run_in": "r²SCAN", "as_run": ["Our DFT code strained the relaxed crystal, in r²SCAN."], "by_quantity": ["bulk modulus: r²SCAN, Hill's mean"], "in_general": "The cell is strained slightly along each independent direction, its atoms are relaxed, and the elastic constants are read from the stresses, in the ground state's own method and magnetic order. The moduli are Hill's means for a dense polycrystal at 0 K. They say how a perfect crystal gives at first, and nothing of when it yields or breaks. Our DFT code, VASP or ABINIT gives the forces and stresses, and our own scripts fit the constants to them. Outside our DFT code they also relax the atoms, and they correct VASP's stress for its cutoff."}, "notes": ["Our DFT code strained the relaxed crystal, in r²SCAN."], "caution": "Some of these results are doubtful; see the notes after them.", "values": {"bulk_modulus_in_GPa": 27, "shear_modulus_in_GPa": 19, "Young's_modulus_in_GPa": 46}, "structure": {"cell": {"a": 3.562, "c": 6.311}, "sites": [["Ti", "1a", 0, 0, 0], ["Se", "2d", "1/3", "2/3", 0.2403]], "relaxed_in": "r²SCAN", "starting_structure": "a measured one from the Crystallography Open Database"}, "notes_on_the_results": {"notes": ["Elastic constants in GPa (atoms relaxed under strains of about 2%, x along a and y in the plane of a and b): C₁₁ = 112, C₁₂ = 24.6, C₁₃ = 6.4, C₃₃ = 21.5, C₄₄ = 7.4, C₁₄ = −2.0.", "A polycrystal, by Hill's mean: bulk modulus 27.0 GPa, shear modulus 19.1 GPa, Young's modulus 46.3 GPa, Poisson's ratio 0.21. The crystal is so anisotropic that the mean is only a rough guide, since Reuss's and Voigt's bounds put the bulk modulus between 18.6 and 35.5 GPa and the shear modulus between 12.6 and 25.5 GPa."]}, "run_times": {"this_calculation": ["Our DFT code, r²SCAN relaxation in a fixed cell for the elastic constants, 4 runs (3 atoms, 5,292 k-points): from 40 s to 2.4 min (both of those: 4 steps) on 16 vCPUs (AMD EPYC), summing to 5.9 min."]}}